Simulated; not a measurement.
{"formula": "La3YS6", "space_group": "R-3", "property": "dielectric response", "method": {"name": "r²SCAN perturbation theory for the field, and r²SCAN+rVV10 finite displacements for the vibrations, at 0 K", "program": "dft", "known_error": "In our tests against measurements, in r²SCAN, electronic permittivities of main-group and closed-shell compounds were typically 4% too high (65 crystals), and static ones under 20 were 4% off (85, mostly measured at room temperature)."}, "notes": ["The indices and the reflectance, at normal incidence, hold well below the gap and above the vibrations, and the polarisability is by Clausius and Mossotti's relation. A single permittivity is a mean over directions, and the single index and the reflectance follow from the mean electronic permittivity. The principal indices are listed lowest first, and the birefringence is their spread.", "Tensors have x along a and y in the plane of a and b, and a Born tensor is that of the atom at its site's listed position, with a row for each direction of the field. An element's sites are numbered in the structure's order.", "The listed frequencies are harmonic, at Γ and transverse, with each degenerate set given once. Stability away from Γ wasn't calculated.", "The remaining notes are on the crystal's structure and ground state.", "The gap in r²SCAN+rVV10 is typically 20 to 30% too narrow, by our tests."], "values": {"static_permittivity": 13.0, "electronic_permittivity": 5.34, "ionic_permittivity": 7.67, "refractive_index": 2.31, "principal_refractive_indices": [2.27, 2.332, 2.332], "birefringence": 0.062, "reflectance_below_the_gap": 0.157, "electronic_polarisability_Å3_per_formula_unit": 40.6, "static_permittivity_tensor": [[13.2, 0, 0], [0, 13.2, 0], [0, 0, 12.6]], "electronic_permittivity_tensor": [[5.44, 0, 0], [0, 5.44, 0], [0, 0, 5.15]], "born_charges_e": [{"site": "La", "mean": 3.93, "tensor": [[4.33, 0.03, 0.13], [0.07, 3.71, 0.09], [-0.01, -0.19, 3.74]]}, {"site": "Y1", "mean": 3.9, "tensor": [[3.49, -0.06, 0], [0.06, 3.49, 0], [0, 0, 4.73]]}, {"site": "Y2", "mean": 3.88, "tensor": [[4.48, 0.31, 0], [-0.31, 4.48, 0], [0, 0, 2.7]]}, {"site": "S1", "mean": -2.59, "tensor": [[-2.29, -0.02, -0.01], [0.06, -2.39, 0.35], [0.15, 0.44, -3.07]]}, {"site": "S2", "mean": -2.64, "tensor": [[-2.94, 0.11, -0.23], [0.07, -3.08, 0.44], [-0.23, 0.38, -1.91]]}], "infrared_active_frequencies_cm-1": [48, 57, 83, 95, 115, 143, 150, 158, 166, 179, 182, 199, 204, 205, 215, 229, 249, 267, 294, 300], "permittivity_that_each_adds": [0.04, 0.12, 0.0, 0.01, 0.06, 0.02, 0.56, 0.84, 0.16, 0.16, 0.67, 0.84, 2.13, 0.0, 0.1, 0.84, 0.5, 0.3, 0.13, 0.17], "other_optical_frequencies_cm-1": [76, 86, 87, 107, 120, 136, 145, 168, 184, 189, 205, 212, 223, 246, 268, 300, 310, 330], "highest_polar_longitudinal_frequency_cm-1": 338}, "structure": {"cell": {"a": 11.959, "c": 13.935}, "sites": [["La", "18f", 0.0475, 0.2698, 0.2012], ["Y", "3a", 0, 0, 0], ["Y", "3b", 0, 0, 0.5], ["S", "18f", 0.0242, 0.2083, 0.4003], ["S", "18f", 0.0308, 0.1909, 0.8807]], "relaxed_in": "r²SCAN+rVV10", "starting_structure": "a calculated one from the Alexandria database"}, "ground_state": {"method": "r²SCAN+rVV10", "program": "dft", "energy_above_hull_meV_per_atom": 64, "magnetic_order": "none"}, "notes_on_the_results": {"notes": ["Of the 7.67 that the ions add to the mean permittivity, 2.13 comes from the vibration at 204 cm⁻¹ (kinetic energy 72% S and 20% Y), 0.84 from that at 229 cm⁻¹ (82% S and 12% Y) and 0.84 from that at 158 cm⁻¹ (44% La, 31% S and 25% Y). The lowest vibration that adds 0.1 or more is at 57 cm⁻¹ (58% La, 27% S and 15% Y), and adds 0.12. The polar vibrations' mean frequency, weighted by what each adds and taken over inverse squares, is 178 cm⁻¹. That leaves out those under 57 cm⁻¹, which together add only 0.04.", "The lowest optical vibration's kinetic energy is 63% La and 29% S, and the highest one's 98% S.", "The structure's symmetry forbids piezoelectricity."]}, "run_times": {"this_property": ["r²SCAN+rVV10 finite-difference Γ-point phonons with their ground state (20 atoms, 3×3×3 k-mesh): 2.7 min on 16 vCPUs (AMD EPYC).", "r²SCAN DFPT permittivity and Born charges with their ground state (20 atoms, 3×3×3 k-mesh, further k-points of its own for the field's response): 26 s on 16 vCPUs (AMD EPYC).", "Together these used 50 vCPU-minutes."]}}